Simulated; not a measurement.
{"formula": "AlNbO4", "space_group": "C2/m", "property": "Seebeck coefficient against doping and temperature", "of": {"carriers": "electrons"}, "method": {"name": "Boltzmann equation at a constant relaxation time, on r²SCAN's bands with spin–orbit coupling", "program": "The DFT code and BoltzTraP2 26.3.1", "known_error": "In our only tests with gaps over 1 eV in r²SCAN, on three oxides and TiCoSb, whose gaps reach 2.2 eV, it fell short of all 14 measured coefficients, typically by a third."}, "notes": ["BoltzTraP2 interpolated the bands from 155 k-points that symmetry leaves distinct, and misses further points near the edges by about 1 meV.", "Each mass is that of one parabolic band with as many electrons and the same conductivity or Seebeck coefficient.", "While one sign of carrier conducts, the coefficient depends on how the relaxation time changes with energy, and not on its length. The second set of values has scattering in proportion to the density of states, which in doped crystals missed measurements by more, nearly always falling short, and sometimes had the wrong sign.", "Doping only moves the Fermi level in the static crystal's bands, which is crude at 10²¹ per cm³. Phonon drag and polarons are left out, and whether the crystal can be so doped or so heated isn't calculated.", "The remaining notes are on the crystal's structure and ground state.", "A crystal with this formula and space group has been made, but this one began from another, predicted structure, and needn't have the same arrangement of atoms.", "In a wide-gap oxide of Ti, V, Nb, Ta, Mo or W, the gap in r²SCAN is typically 0 to 15% below the measured edge of absorption, by our tests."], "caution": "Some of these results are doubtful; see the notes after them.", "structure": {"cell": {"a": 11.828, "b": 3.769, "c": 6.611, "beta": 105.91}, "sites": [["Al", "4i", 0.0994, 0, 0.1814], ["Nb", "4i", 0.1905, 0, 0.7521], ["O", "4i", 0.0624, 0, 0.8778], ["O", "4i", 0.1291, 0, 0.4748], ["O", "4i", 0.2659, 0, 0.1721], ["O", "4i", 0.3651, 0, 0.8056]], "relaxed_in": "r²SCAN", "starting_structure": "a calculated one from the Materials Project"}, "values": {"net_doping_per_cm3": [1e+18, 1e+19, 1e+20, 1e+21], "seebeck_coefficient_microvolt_per_K": {"300 K": [-622, -424, -230, -72], "600 K": [-705, -507, -310, -131], "900 K": [-754, -556, -358, -170]}, "seebeck_coefficient_with_scattering_by_density_of_states_microvolt_per_K": {"300 K": [-580, -382, -193, -42], "600 K": [-660, -461, -265, -83], "900 K": [-704, -505, -308, -118]}, "seebeck_coefficient_by_axis_microvolt_per_K": {"best conducting": {"300 K": [-628, -430, -236, -76], "600 K": [-715, -516, -320, -142], "900 K": [-768, -569, -372, -185]}, "second": {"300 K": [-614, -416, -222, -63], "600 K": [-689, -491, -294, -110], "900 K": [-729, -531, -333, -140]}, "third": {"300 K": [-613, -415, -218, -75], "600 K": [-693, -495, -299, -127], "900 K": [-742, -543, -346, -158]}}, "conductivity_over_relaxation_time_1e18_per_ohm_m_s": {"300 K": [0.015, 0.15, 1.5, 13], "600 K": [0.013, 0.13, 1.3, 12], "900 K": [0.012, 0.12, 1.1, 10]}, "conductivity_over_relaxation_time_by_axis_1e18_per_ohm_m_s": {"best conducting": {"300 K": [0.025, 0.25, 2.5, 24], "600 K": [0.024, 0.24, 2.4, 23], "900 K": [0.022, 0.22, 2.2, 21]}, "second": {"300 K": [0.018, 0.18, 1.7, 13], "600 K": [0.014, 0.14, 1.4, 12], "900 K": [0.011, 0.11, 1.1, 9.4]}, "third": {"300 K": [0.0016, 0.016, 0.15, 1.1], "600 K": [0.0013, 0.013, 0.13, 1.1], "900 K": [0.0011, 0.011, 0.11, 0.92]}}, "fermi_level_above_the_conduction_band_bottom_eV": {"300 K": [-0.13, -0.07, 0.0, 0.12], "600 K": [-0.31, -0.19, -0.06, 0.1], "900 K": [-0.51, -0.33, -0.15, 0.06]}, "conductivity_mass_in_electron_masses": {"300 K": [1.9, 1.9, 1.9, 2.2], "600 K": [2.1, 2.1, 2.2, 2.4], "900 K": [2.4, 2.4, 2.5, 2.7]}, "seebeck_mass_in_electron_masses": {"300 K": [2.7, 2.7, 2.7, 2.5], "600 K": [2.6, 2.6, 2.6, 2.5], "900 K": [2.5, 2.5, 2.5, 2.5]}, "highest_power_factor_over_relaxation_time_1e10_W_per_m_K2_s": {"300 K": 8.9, "600 K": 21, "900 K": 30}, "doping_at_that_power_factor_per_cm3": {"300 K": 3e+20, "600 K": 7e+20, "900 K": 1e+21}, "seebeck_coefficient_at_that_power_factor_microvolt_per_K": {"300 K": -158, "600 K": -152, "900 K": -170}, "gap_of_these_bands_eV": 3.55}, "ground_state": {"method": "r²SCAN", "program": "dft", "energy_above_hull_meV_per_atom": 51, "magnetic_order": "none"}, "notes_on_the_results": {"notes": ["The bands have a gap of 3.55 eV, against a gap of 3.55 eV without spin–orbit coupling.", "Within 0.3 eV of their bottom, the conduction bands have minima at the zone-boundary point k = (0, 0, 0.5) (one valley) and at Γ (one valley, 0.13 eV higher). Here k is in the reciprocal axes of the conventional cell. Valleys with a barrier of under 15 meV between them count as one.", "The values without an axis are for grains of all orientations side by side. In so low a symmetry the axes are the conductivity's principal ones, which are found anew at each doping and temperature. It can conduct under 5% as well along the third as it does at best, so the coefficient there is of little use.", "The highest power factor is sought among the dopings of 10¹⁷ to 10²¹ per cm³ that give the coefficient the carriers' own sign, and leave the Fermi level within 0.5 eV of the gap. At 900 K it is still rising at one of those limits.", "The remaining notes are on the crystal's structure and ground state.", "The crystal lies 51 meV per atom above another structure of this formula, one from the Materials Project in space group C2/m too but with its atoms arranged differently."]}, "run_times": {"this_property": ["r²SCAN+SOC single point with band energies, 2 runs (12 atoms, 72 k-points): 12 s (bands at 109 k-points) and 13 s (bands at 86 k-points) on 16 vCPUs (AMD EPYC).", "BoltzTraP2, band interpolation and Boltzmann transport (12 atoms, 9 bands, 155 irreducible k-points): 7 s on 4 vCPUs (AMD EPYC).", "BoltzTraP2, band interpolation and search for valleys (12 atoms, 9 bands, 155 irreducible k-points): 3 s on 4 vCPUs (AMD EPYC).", "Together these used 7.3 vCPU-minutes."]}}